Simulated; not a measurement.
{"formula": "Sc2Au2Sn", "space_group": "P4/mbm", "property": "phonon-limited electrical resistivity", "method": {"name": "An attempt at harmonic phonons and their coupling to the electrons by linear response in PBEsol, with spin–orbit coupling", "program": "dft", "known_error": "In our tests on 16 heavy metals it gave 0.6 to 1.3 times the measured resistivities, and typically 0.85 times."}, "notes": ["The second relaxation has no spin–orbit coupling.", "It's in PBEsol since we don't run r²SCAN's linear response with spin–orbit coupling.", "The remaining notes are on the crystal's structure and ground state.", "A real form can lie above another if it is made at high pressure or temperature. DFT can also misrank two forms, as r²SCAN puts rutile above anatase, and hcp Co above bcc."], "values": {"resistivity_300K_microohm_cm": null}, "structure": {"cell": {"a": 7.608, "c": 3.516}, "sites": [["Sc", "4g", 0.1671, 0.6671, 0], ["Au", "4h", 0.3701, 0.8701, 0.5], ["Sn", "2b", 0, 0, 0.5]], "relaxed_in": "r²SCAN", "starting_structure": "a calculated one from the Materials Project"}, "ground_state": {"method": "r²SCAN", "program": "dft", "energy_above_hull_meV_per_atom": 50, "magnetic_order": "none"}, "notes_on_the_results": {"notes": ["No value is given. In PBEsol it has an imaginary harmonic phonon, of 7.4i meV at q = (0, 0, 0.5) in the reciprocal axes of the cell that is given. The crystal may distort, or be held by its atoms' own motion, or the functional may be wrong. In that phonon, Au has 60% of the atoms' mean square displacement and Sc 40%. That displacement is 60% along c and 40% in the plane of a and b. Of the mean square motion between Au and its nearest neighbours (Sc, Sn and Au), nearly all is across the bonds. For the linear response, the crystal was first relaxed again in PBEsol, where its volume is 2.4% smaller.", "The remaining notes are on the crystal's structure and ground state.", "Another structure of this formula, one from the Materials Project in space group P4_2/mnm, lies 17 meV per atom below the crystal."]}, "run_times": {"this_property": ["PBEsol single point, 2 runs (10 atoms): 7 s (63 k-points) and 11 s (448 k-points) on 4 vCPUs.", "PBEsol relaxation (10 atoms, 192 k-points, 6 steps): 19 s on 4 vCPUs (Intel Xeon).", "PBEsol+SOC DFPT electron–phonon coupling with its ground state, Boltzmann resistivity and Eliashberg equations, stopped early after an imaginary phonon (10 atoms, 216 k-points, 8-point q-mesh): 6.2 min on 60 vCPUs (AMD EPYC).", "Together these used 6.3 vCPU-hours."]}}